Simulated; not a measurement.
{"formula": "Ba8BiSb3Br4", "space_group": "R-3m", "property": "orbital make-up of the electronic states", "method": {"name": "r²SCAN+rVV10, with Löwdin's projections of the states", "program": "our DFT code", "known_error": "In our tests on 61 crystals, our DFT code and VASP agreed within 0.05 eV on a centre and 1 point on a share nine times in ten, but another choice of orbitals often changes a share by 10 to 60% of itself, and typically moves a centre by 0.1 eV, or by 0.3 for an early metal's d and 0.7 for a metal's p."}, "notes": ["Our DFT code projects the states on free atoms' orbitals, made orthogonal by Löwdin's method, and our own script averages over energy, so counts and shares are approximate.", "A shell's centre is the mean energy of the middle 80% of its filled states, over all its element's atoms, and its marks are the means around their 10% and 90% points. Its count includes its share of the bonds, so a formally empty shell has one too.", "Energies are from the valence-band top, and states are counted down to −17 eV. A shell may have gaps between its marks, so its centre is a mean and needn't be a level. Weight in a distant band can pull a mark far out, and the centre too.", "The shares of the highest filled and the lowest empty state are means over any states that are degenerate with them. Those within 0.3 eV can differ, since a flatter band nearby can outweigh that state.", "The rest of the states lies in shells that aren't named, such as most elements' outer s, or in no orbital, as between the atoms. Most metals' empty p shells aren't projected on, so their neighbours' counts and shares take in part of that weight.", "The empty d shell of Ba is projected on for the shares, and not for the counts.", "The d shell of Ba is wide enough to take in part of the neighbours' states, so its weight in the filled states can be too high.", "These states are calculated without spin–orbit coupling, which would split Ba 5p, Bi 6p, Br 4p and Sb 5p, and could mix or swap the make-up of the band edges.", "The remaining notes are on the crystal's structure and ground state.", "The ground state's two gaps alone don't show whether spin–orbit coupling has inverted the bands.", "Without spin–orbit coupling, the gap in r²SCAN+rVV10 of a compound of Pb, Bi or Po can be far wider than the real one, as it is in PbTe and Bi₂Te₃.", "With spin–orbit coupling a gap in r²SCAN+rVV10 is usually too narrow, unless the bands are inverted, so it needn't be nearer the real one than the gap without."], "structure": {"cell": {"a": 10.035, "c": 22.983}, "sites": [["Ba", "6c", 0, 0, 0.2546], ["Ba", "18h", 0.1656, 0.8344, 0.5876], ["Bi", "3a", 0, 0, 0], ["Sb", "9e", 0.5, 0, 0], ["Br", "3b", 0, 0, 0.5], ["Br", "9d", 0.5, 0, 0.5]], "relaxed_in": "r²SCAN+rVV10", "starting_structure": "a calculated one from the Alexandria database"}, "values": {"filled_shells": {"Ba 5p": {"electrons_per_atom": 6.0, "centre_eV": -13.38, "lower_mark_eV": -13.6, "upper_mark_eV": -13.3}, "Bi 6s": {"electrons_per_atom": 1.8, "centre_eV": -8.98, "lower_mark_eV": -9.8, "upper_mark_eV": -9.0}, "Bi 6p": {"electrons_per_atom": 5.0, "centre_eV": -0.43, "lower_mark_eV": -1.1, "upper_mark_eV": -0.1}, "Sb 5s": {"electrons_per_atom": 1.8, "centre_eV": -7.37, "lower_mark_eV": -7.9, "upper_mark_eV": -7.3}, "Sb 5p": {"electrons_per_atom": 5.0, "centre_eV": -0.55, "lower_mark_eV": -1.1, "upper_mark_eV": -0.2}, "Br 4p": {"electrons_per_atom": 5.8, "centre_eV": -4.4, "lower_mark_eV": -4.6, "upper_mark_eV": -4.2}}, "shares_within_0.3_eV_of_the_valence_band_top_percent": {"Sb 5p": 45, "Ba 5d": 30, "Bi 6p": 22, "Br 4p": 1, "the rest": 3}, "shares_within_0.3_eV_of_the_conduction_band_bottom_percent": {"Ba 5d": 93, "Sb 5p": 1, "Br 4p": 1, "Bi 6p": 1, "the rest": 4}, "shares_of_the_highest_filled_state_percent": {"Bi 6p": 39, "Sb 5p": 29, "Ba 5d": 27, "Br 4p": 3, "the rest": 2}, "shares_of_the_lowest_empty_state_percent": {"Ba 5d": 97, "the rest": 3}}, "ground_state": {"method": "r²SCAN+rVV10", "program": "our DFT code", "energy_above_hull_meV_per_atom": 34, "magnetic_order": "none"}, "notes_on_the_results": {"notes": ["The highest energy at which Ba 5p holds most of the states is −13.25 eV, and the next band begins 4.25 eV above that."]}, "run_times": {"this_property": ["Our DFT code, r²SCAN+rVV10 single point with density of states, 2 runs (16 atoms, 3×3×3 k-mesh, 7×7×7 k-mesh for the density of states): 20 s each on 16 vCPUs (AMD EPYC).", "Of these, the runs added for the analysis of the shells (methods run: r²SCAN+rVV10) used 5.3 vCPU-minutes.", "Of these, the runs added for the analysis of the band edges (methods run: r²SCAN+rVV10) used 5.3 vCPU-minutes.", "A calculation may also rest on runs that weren't added for it."]}}